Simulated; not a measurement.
{"formula": "Ca2Ni4SnSi", "space_group": "P-3m1", "property": "optical response and colour of a metal", "method": {"name": "r²SCAN", "program": "dft", "known_error": "In our tests on 21 metals, its reflectance near 633 nm missed the measured one by 4 percentage points in the median, but by 19 to 28 in copper, TiN and AuAl₂, and in an earlier test by 38 in VN."}, "notes": ["The spectrum is that of independent particles, without local fields or spin–orbit coupling. The free electrons' damping isn't calculated, but taken as 0.1 eV. The transitions between bands are smeared by 0.1 eV, and their lifetimes, which would smooth peaks and dips, are left out.", "A reflectance is a flat surface's at normal incidence, and the colour is that of its mirror reflection in daylight. They and ε are means over polarisations. The film is free-standing and has that mean ε, and the sunlight is AM1.5G. The sphere is far smaller than the wavelength, and a value for a range is a mean over photon energy. The dip is the lowest clear local minimum from 390 to 750 nm, and its place is only rough.", "The lowest plasmon is taken as the first energy at which ε₁ rises through zero with an ε₂ under 2, or under 5 if that zero is sharp. The strongest peak of energy loss can lie far higher. Over 8 eV ε₁ often grazes zero, so the plasmon can be many eV wide, and another zero could have counted. Its energy hasn't been tested against measurement."], "structure": {"cell": {"a": 4.15, "c": 9.805}, "sites": [["Ca", "2d", "1/3", "2/3", 0.2547], ["Ni", "2d", "1/3", "2/3", 0.5332], ["Ni", "2d", "1/3", "2/3", 0.9575], ["Sn", "1a", 0, 0, 0], ["Si", "1b", 0, 0, 0.5]], "relaxed_in": "r²SCAN", "starting_structure": "a calculated one from the Open Quantum Materials Database"}, "values": {"unscreened_plasma_energy_of_free_electrons_eV": 5.27, "least_unscreened_plasma_energy_over_polarisations_eV": 2.48, "polarisation_of_plasmon_and_onset": "across c", "lowest_plasmon_eV": 13.23, "interband_onset_eV": null, "reflectance_percent": {"450 nm": 50, "550 nm": 43, "633 nm": 49, "650 nm": 50}, "permittivity_at_633_nm": {"ε1": -1.9, "ε2": 9.9}, "dip_in_reflectance": {"wavelength_nm": 550, "reflectance_percent": 43}, "interband_ε2": {"0.5 eV": 15, "0.75 eV": 5.2, "1 eV": 6.2, "1.25 eV": 10, "1.5 eV": 13, "2 eV": 9.5, "3 eV": 6.0, "5 eV": 4.8}, "plasmonic_quality_−ε1/ε2_at_633_nm": 0.19, "colour_CIELAB": {"L*": 73, "a*": 3, "b*": -5, "C*": 6}, "sunlight_absorbed_by_an_opaque_piece_percent": 42, "daylight_through_a_10_nm_film_percent": 39, "width_of_hyperbolic_range_eV": 0.54, "absorption_of_a_small_sphere_in_water_um2_per_um3": {"400 to 700 nm": 28, "700 to 1350 nm": 7.1}, "mean_interband_ε2_from_800_to_2500_nm": 9.1}, "ground_state": {"method": "r²SCAN", "program": "dft", "energy_above_hull_meV_per_atom": 124, "magnetic_order": "none"}, "notes_on_the_results": {"notes": ["The free electrons' plasma energy is 5.27 eV (6.2 across c and 2.5 along c). The plasmon is given for light polarised across c, where the crystal conducts best. That polarisation's ε₁ first rises through zero at 2.26 eV, but with an ε₂ of 10 that is too damped to count as a plasmon. The lowest zero that is sharp, or has little loss, is the plasmon at 13.23 eV. By axis, the lowest plasmons are: none under 8 eV (a zero at 2.26 eV is too damped) across c and 0.69 eV along c.", "Up to 8 eV, the mean ε₂ of the transitions between bands has local peaks of 16 at 1.4 eV, 6.1 at 4.6 eV and 5.3 at 6.2 eV. For light polarised across c, the ε₂ of the transitions between bands is already over 1 at 0.3 eV, the lowest energy that is looked at, so no onset is given. A clear window, in which it stays under 1 just above the plasmon, is looked for only where the plasmon lies under 5 eV.", "At 633 nm, by axis, ε is −3.4 + 8.1i across c and 1.1 + 13i along c. Depending on the polarisation, it reflects 50% across c and 46% along c, a contrast of 4 points.", "Between 0.5 and 5 eV, a small sphere of it in water absorbs with its most prominent peak at 3.76 eV, where its cross-section for each volume is 61 μm² per μm³ and ε is −1.5 + 4.6i for the polarisation that absorbs most. The sphere's plasmon needs ε₁ near −3.5 and a small ε₂.", "From 0.76 eV to 1.30 eV the crystal is hyperbolic: ε₁ is negative for one polarisation and positive for another, and in both larger in size than ε₂. The loss matters least at 0.94 eV, where ε is −39 + 11i across c and 12 + 3.7i along c. Its lower end is set by the positive ε₁, and just beyond it ε is 3.4 + 3.5i along c. Its upper end is set by the positive ε₁, and just beyond it ε is 24 + 25i along c."]}, "run_times": {"this_property": ["r²SCAN single point with independent-particle optics (8 atoms, 540 k-points, 131 bands, k·p interpolation between the k-points): 2.6 min on 4 vCPUs (Intel Xeon)."]}}